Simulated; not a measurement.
{"material": "amorphous Ge₁₃Sb₈Te₇₉", "nominal_atomic_percent": {"Ge": 13.0, "Sb": 8.0, "Te": 79.0}, "how_its_cells_were_made": "A learned potential (a NEP) cooled 6 melts of about 100 atoms (starting temperature 1200 K) at 0.7 K/ps, under 0.3 GPa, and another, PET-MAD, annealed them. VASP, in r²SCAN+rVV10 without spin, then relaxed each glass's atoms and volume at 0 K. The melts were cooled under a load, which was chosen to bring six trial glasses near their measured densities. So fast a quench leaves more disorder than a real glass has, and the composition may really crystallise or unmix.", "cell": "Number 5 of 6. One cell's values scatter about the glass's.", "atoms_in_the_cell": {"Ge": 13, "Sb": 8, "Te": 79}, "structure": {"method": "A learned potential's quench, last relaxed in r²SCAN+rVV10 by our DFT code.", "cubic_cell_side_angstrom": 15.287, "positions_angstrom": {"Ge": [[8.79, 4.72, 9.38], [0.93, 5.25, 15.18], [7.79, 8.15, 11.91], [10.48, 9.11, 9.48], [9.62, 13.59, 3.04], [5.99, 14.11, 4.31], [14.09, 10.75, 13.44], [3.07, 7.11, 7.62], [0.34, 13.48, 14.89], [6.98, 7.0, 6.53], [15.18, 10.22, 7.42], [14.56, 5.36, 9.85], [0.24, 8.41, 1.77]], "Sb": [[7.19, 9.93, 3.84], [2.57, 3.66, 9.57], [2.29, 5.6, 3.87], [12.48, 15.01, 6.1], [11.4, 7.5, 14.13], [15.21, 1.06, 9.13], [4.15, 7.31, 0.91], [12.06, 1.31, 2.27]], "Te": [[9.68, 3.85, 0.09], [2.77, 15.15, 2.11], [9.6, 14.1, 12.38], [0.56, 3.21, 7.35], [13.61, 8.32, 8.16], [9.54, 6.74, 5.89], [12.38, 1.03, 8.94], [10.91, 12.25, 9.15], [1.79, 7.54, 14.38], [5.29, 4.82, 13.91], [12.87, 14.64, 11.38], [1.89, 6.35, 9.98], [14.53, 12.38, 8.79], [7.27, 13.84, 13.88], [8.18, 12.4, 9.37], [14.53, 1.63, 0.1], [5.65, 1.47, 4.51], [9.99, 9.46, 5.56], [12.59, 1.72, 12.79], [10.61, 6.36, 10.25], [12.27, 4.1, 5.28], [14.09, 6.84, 12.15], [5.6, 5.6, 4.79], [11.32, 9.93, 3.08], [1.14, 2.25, 2.12], [5.11, 8.16, 12.56], [13.97, 2.19, 4.39], [10.95, 10.06, 12.09], [5.21, 3.94, 11.31], [0.91, 6.46, 6.14], [10.71, 6.09, 1.41], [6.32, 1.18, 13.96], [2.88, 8.31, 3.25], [9.57, 3.51, 7.21], [1.37, 11.1, 14.25], [13.12, 13.18, 14.19], [13.12, 9.35, 0.25], [10.33, 0.76, 14.3], [4.67, 11.0, 2.61], [8.33, 0.3, 9.79], [0.48, 13.46, 2.22], [10.06, 2.41, 3.92], [4.6, 3.89, 7.37], [15.16, 14.17, 6.58], [2.92, 2.21, 5.73], [6.42, 6.0, 8.95], [15.07, 5.72, 2.26], [5.49, 13.62, 1.75], [0.07, 3.07, 11.29], [2.36, 9.81, 8.25], [3.02, 3.61, 0.19], [4.6, 1.07, 11.74], [13.9, 8.58, 4.16], [5.39, 1.54, 1.67], [15.16, 10.91, 4.9], [5.42, 14.04, 7.86], [13.86, 9.85, 10.74], [1.47, 0.22, 13.74], [4.19, 12.78, 5.72], [3.57, 13.75, 12.79], [7.78, 1.41, 7.28], [13.87, 4.78, 14.01], [7.79, 9.39, 9.51], [9.25, 5.36, 12.94], [8.29, 13.15, 5.29], [1.9, 10.21, 11.26], [8.71, 0.55, 2.12], [5.14, 9.73, 15.21], [8.41, 10.3, 13.37], [8.93, 2.91, 11.31], [2.31, 13.29, 10.31], [11.47, 12.32, 6.45], [9.34, 11.52, 1.52], [8.98, 8.18, 0.15], [3.2, 0.2, 8.77], [12.26, 13.85, 3.24], [4.64, 10.58, 11.29], [6.85, 7.23, 2.8], [5.97, 9.41, 6.32]]}}, "density": {"method": "The volume that VASP's r²SCAN+rVV10 gave after the learned potential's quench.", "known_error": "It was about 4% under the measured density in 32 chalcogenide glasses and films.", "g_per_cm3": 5.58}, "thermal_conductivity": {"method": "Calculated by the harmonic theory of Allen and Feldman, in r²SCAN+rVV10 without spin, by our plane-wave PAW DFT code. That relaxed the cell's atoms again at its volume, to 0.003 eV/Å, and found its force constants by perturbation theory, at 300 eV and Γ. They were interpolated to 4×4×4 wavevectors. The long-ranged forces of the Born charges are left out in this cell, where the filled and empty levels at that k-point, which may be a defect's, lie within 0.5 eV, and the levels there are smeared by 0.05 eV. A mode's diffusivity sums its couplings to the others by the heat flux, and we gave that sum's delta function a Gaussian's standard deviation of 0.27 meV, which is four spacings of the lower half of the modes. The modes have Bose–Einstein statistics, and the structure is frozen at every temperature. Anharmonicity, the long free paths of sound waves, any electrons' heat and a film's interfaces are left out.", "known_error": "It usually reads low, and it failed its check on changes. For about 35 chalcogenide glasses and films at room temperature, it gave a median of about 0.75 of the measured value, and 0.6 to 1.15 for eight in ten. Most bulk selenides read about 0.7, as did Ge₂Sb₂Te₅, the best-measured film, while one laboratory's films and two Te-rich glasses mostly read high. It followed the changes among bulk Ge–Ga–Se glasses, but among like tellurides it did worse than assuming none. Other temperatures are unchecked, and many such glasses soften or crystallise below 600 K.", "cautions": ["Some of these results are doubtful; see the notes after them."], "at_300_k_w_per_m_k": 0.148, "along_x_y_and_z_at_300_k_w_per_m_k": [0.13, 0.149, 0.164], "by_temperature_w_per_m_k": {"100 K": 0.14, "150 K": 0.145, "200 K": 0.146, "250 K": 0.147, "300 K": 0.148, "400 K": 0.148, "500 K": 0.148, "600 K": 0.148}, "notes_on_the_results": {"cautions": ["In this cell, some interpolated modes away from Γ are imaginary, and are left out."]}}, "run_times": ["r²SCAN+rVV10 relaxation, perturbation theory and Allen–Feldman sums in our DFT code (100 atoms): 3,123 s on 16 vCPUs (AMD EPYC)."]}